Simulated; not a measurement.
{"formula": "SiC", "crystal": "3C-SiC", "space_group": "F-43m", "property": "how much a point defect lowers the lattice thermal conductivity", "of": {"defect": "Ti on Si's site", "site": "4a (0, 0, 0)", "charge": 0, "unpaired_electrons": 0, "guest's_distance_from_that_site_in_r²SCAN_Å": 0.0, "masses_amu": {"Ti": 47.9, "Si": 28.1}, "1e20_per_cm3_as_percent_of_the_atoms": 0.1}, "series": ["Defects on Si's site in 3C-SiC, at a charge of 0, as scatterers of heat", "Ti on Si's site in 3C-SiC, at each charge, as a scatterer of heat", "Ti on Si's site in different crystals, at a charge of 0, as a scatterer of heat"], "method": {"programs": "VASP 6.6.1 for the forces, phono3py 4.13 for three-phonon scattering and the Boltzmann equation, FourPhonon 1.3 for four-phonon scattering, and our own scripts for the sum over the three lowest branches, isotope scattering (by Tamura's formula), relaxations, force constants and T-matrix", "steps": ["The defect's spin and starting structure were taken from a separate search of ours in VASP, among several structures. By that search's energies in r²SCAN, set against HSE06's band edges, this is its stable charge for Fermi levels from 0 to 2.23 eV above the valence-band top, in a gap of 2.23 eV.", "It was relaxed in r²SCAN in supercells of 64 and 216 sites, and from r²SCAN's structure in HSE06 and in PBEsol in 64, each at that method's own lattice constants. Since one k-point can distort a defect in the small supercell, r²SCAN relaxed it there with 4 symmetric ones, and the force that one alone then leaves was taken out of the other two methods' relaxations. Its distances and stretching constants are given for the large supercell in r²SCAN, and for the small one in the other two.", "In each of those, force constants were calculated for the guest and its first neighbours, and for any far-moved or spin-bearing atoms and their neighbours, by moves of ±0.02 Å, with symmetry used for equivalent atoms. In r²SCAN's small supercell that was done for the nearest 17 atoms, out to about the second neighbours, and every method takes the outer ones' part from there. HSE06 and PBEsol take the change from the small supercell to the large one from r²SCAN. Further out, to about 8 Å, the change in the force constants comes from the defect's strain and the pure crystal's third-order constants.", "Each phonon's rate of scattering is the T-matrix's, which holds to all orders for one defect in an endless crystal (after Mingo and others, 2010). It's averaged over the defect's orientations, multiplied by the concentration, and added to the phonon's other rates. A rate that is given for a frequency is a weighted mean over the phonons within about 12% of it, each scaled to it as the fourth power (or within about 20% and as the square, for the pure crystal's). So near a sharp resonance it can be far from the rate at that very frequency. Mass and bonds interfere, so their separate parts don't add up to the whole. A resonance here is a frequency at which one scattering channel's phase shift rises through an odd multiple of π/2, where that channel scatters as strongly as it can. It may be sharp or very broad, and is counted only if the shift goes on by at least 0.1π before it falls back. The shifts are found with the crystal's spectrum smoothed over about 0.2% of its highest frequency, so a resonance that needs a sharper feature of that spectrum, such as a flat band's edge, isn't counted. In 200 tests on coarser grids of frequencies and wavevectors, 96% gave the same result within 3%. In the others the lowest resonance moved by up to 60%, or was found on only one grid.", "The pure crystal was relaxed in each method, at 0 K and with no thermal expansion. HSE06's was relaxed in r²SCAN with the hybrid's change in the forces and stress added, as found in a supercell of 64 atoms.", "Its harmonic force constants come from moving each atom by ±0.02 Å, in r²SCAN in a supercell of 216 atoms. HSE06's and PBEsol's are those, plus the method's own difference from r²SCAN in 64 atoms. Each supercell has one k-point, away from Γ, and a cutoff of 420 eV. The dipoles' long-range part has VASP's Born charges in PBEsol, and the electronic permittivity in r²SCAN from our DFT code. It's multiplied by 1.02 in HSE06 and 0.92 in PBEsol, as fitted to their distant force constants.", "Its third- and fourth-order constants were fitted to the forces in small, randomly shaken supercells, in r²SCAN and in PBEsol. HSE06 has no fit of its own. It takes r²SCAN's, with the third order multiplied by 1.02, the ratio of the two methods' cubic forces in one shaken supercell.", "The conductivity is the lattice's alone, with three-phonon, four-phonon and natural isotope scattering, and is a mean over directions unless one is named. Relaxation times were summed over a mesh of 29,791 wavevectors, except in the three lowest branches, which our own script summed over 6,000 distinct ones that crowd towards Γ. There the three- and four-phonon rates are interpolated, with the three-phonon ones near Γ calculated on meshes two and four times as fine. For longer waves than were calculated, both are taken to fall as the square of the frequency. What the full solution of the Boltzmann equation adds to the relaxation times' result was taken from a mesh of 9,261 wavevectors, and the tunnelling between branches was added."], "known_error": "This method missed our pass mark against measurements at 300 K. For 11 impurities that give few free carriers, r²SCAN's added thermal resistivity is typically off by a factor of 1.6, either way, where the mark was 1.5. The worst three are off by 2.5 to 3, and the conductivity itself typically by 22%. Of 21 pairs of their samples that differ clearly, 15 are in the right order. A twelfth impurity gave no result. The change in the force constants is cut off beyond the nearest atoms, in every method alike. Against r²SCAN's own forces for a frozen sound wave, on ten dopants, that put the bonds' part of the scattering off by about 10% in the middle of the acoustic band, and by a typical factor of 1.5 (2.7 at worst) at the lowest frequencies tested, either way. Against published calculations of 12 defects, r²SCAN's added resistivity is within 40% for nine. For three shallow dopants it's about two to four times smaller than theirs, which we haven't explained."}, "results": {"r²SCAN": {"mean_conductivity_at_300_K_W_per_m_K": {"pure": 477, "1e17 per cm³": 476, "1e18 per cm³": 467, "1e19 per cm³": 409, "1e20 per cm³": 257, "1e21 per cm³": 111}, "defects_per_cm3_that_lower_it_by": {"a tenth": 6.2e+18, "half": 1.3e+20}, "with_1e20_defects_per_cm3": {"fall_at_300_K_percent": 46, "added_thermal_resistivity_at_300_K_m_K_per_kW": 1.8, "conductivity_at_300_K_with_part_of_the_scattering_W_per_m_K": {"the change of mass alone": 339, "the change of the bonds alone": 315}, "other_conductivities_W_per_m_K": {"at 200 K": {"pure": 921, "with_defects": 403}, "at 400 K": {"pure": 317, "with_defects": 193}, "at 600 K": {"pure": 190, "with_defects": 131}, "with boundaries that limit free paths to 20 nm, at 300 K": {"pure": 37.9, "with_defects": 31.2}, "with boundaries that limit free paths to 100 nm, at 300 K": {"pure": 115, "with_defects": 71.4}, "with boundaries that limit free paths to 1000 nm, at 300 K": {"pure": 282, "with_defects": 134}}, "below_which_half_of_the_heat_is_carried_by_relaxation_times_at_300_K": {"frequency_THz": {"pure": 5.7}, "free_path_nm": {"pure": 470}}, "mean_scattering_rates_of_phonons_at_300_K_per_ns": {"2 THz": {"by_the_defects": 0.17, "by_their_mass_alone": 0.035, "by_their_bonds_alone": 0.12, "in_the_pure_crystal": 1.9}, "3 THz": {"by_the_defects": 0.96, "by_their_mass_alone": 0.2, "by_their_bonds_alone": 0.63, "in_the_pure_crystal": 9.2}, "4 THz": {"by_the_defects": 4.0, "by_their_mass_alone": 0.8, "by_their_bonds_alone": 2.1, "in_the_pure_crystal": 8.1}, "6 THz": {"by_the_defects": 79, "by_their_mass_alone": 8.1, "by_their_bonds_alone": 15, "in_the_pure_crystal": 25}, "8 THz": {"by_the_defects": 140, "by_their_mass_alone": 55, "by_their_bonds_alone": 77, "in_the_pure_crystal": 28}, "12 THz": {"by_the_defects": 50, "by_their_mass_alone": 33, "by_their_bonds_alone": 26, "in_the_pure_crystal": 100}}}, "lowest_resonance": "none up to 13 THz, below which over 90% of the pure crystal's heat is carried", "the_guest's_neighbours": [{"to": "4 C", "distance_Å": 2.0, "stretching_constant_eV_per_Å2": 12.3}], "Si's_neighbours_in_the_pure_crystal": [{"to": "4 C", "distance_Å": 1.89, "stretching_constant_eV_per_Å2": 10.0}], "principal_stiffnesses_against_moving_that_atom_alone_eV_per_Å2": {"Ti": [24.9, 24.9, 24.9], "Si in the pure crystal": [26.3, 26.3, 26.3]}}, "HSE06": {"mean_conductivity_at_300_K_W_per_m_K": {"pure": 517, "1e17 per cm³": 516, "1e18 per cm³": 506, "1e19 per cm³": 440, "1e20 per cm³": 269, "1e21 per cm³": 113}, "defects_per_cm3_that_lower_it_by": {"a tenth": 5.9e+18, "half": 1.1e+20}, "with_1e20_defects_per_cm3": {"fall_at_300_K_percent": 48, "added_thermal_resistivity_at_300_K_m_K_per_kW": 1.8, "conductivity_at_300_K_with_part_of_the_scattering_W_per_m_K": {"the change of mass alone": 363, "the change of the bonds alone": 334}, "other_conductivities_W_per_m_K": {"at 200 K": {"pure": 986, "with_defects": 416}, "at 400 K": {"pure": 344, "with_defects": 204}, "at 600 K": {"pure": 207, "with_defects": 140}, "with boundaries that limit free paths to 20 nm, at 300 K": {"pure": 39.1, "with_defects": 32.2}, "with boundaries that limit free paths to 100 nm, at 300 K": {"pure": 121, "with_defects": 74.8}, "with boundaries that limit free paths to 1000 nm, at 300 K": {"pure": 305, "with_defects": 141}}, "below_which_half_of_the_heat_is_carried_by_relaxation_times_at_300_K": {"frequency_THz": {"pure": 5.8}, "free_path_nm": {"pure": 510}}, "mean_scattering_rates_of_phonons_at_300_K_per_ns": {"2 THz": {"by_the_defects": 0.18, "by_their_mass_alone": 0.035, "by_their_bonds_alone": 0.13, "in_the_pure_crystal": 1.9}, "3 THz": {"by_the_defects": 1.0, "by_their_mass_alone": 0.2, "by_their_bonds_alone": 0.68, "in_the_pure_crystal": 8.5}, "4 THz": {"by_the_defects": 4.2, "by_their_mass_alone": 0.8, "by_their_bonds_alone": 2.3, "in_the_pure_crystal": 7.4}, "6 THz": {"by_the_defects": 83, "by_their_mass_alone": 8.1, "by_their_bonds_alone": 16, "in_the_pure_crystal": 22}, "8 THz": {"by_the_defects": 140, "by_their_mass_alone": 53, "by_their_bonds_alone": 79, "in_the_pure_crystal": 28}, "12 THz": {"by_the_defects": 49, "by_their_mass_alone": 32, "by_their_bonds_alone": 25, "in_the_pure_crystal": 91}}}, "lowest_resonance": "none up to 13 THz, below which over 90% of the pure crystal's heat is carried", "the_guest's_neighbours": [{"to": "4 C", "distance_Å": 1.99, "stretching_constant_eV_per_Å2": 12.5}], "Si's_neighbours_in_the_pure_crystal": [{"to": "4 C", "distance_Å": 1.88, "stretching_constant_eV_per_Å2": 10.5}], "principal_stiffnesses_against_moving_that_atom_alone_eV_per_Å2": {"Ti": [25.3, 25.3, 25.3], "Si in the pure crystal": [27.0, 27.0, 27.0]}}, "PBEsol": {"mean_conductivity_at_300_K_W_per_m_K": {"pure": 463, "1e17 per cm³": 462, "1e18 per cm³": 454, "1e19 per cm³": 397, "1e20 per cm³": 242, "1e21 per cm³": 101}, "defects_per_cm3_that_lower_it_by": {"a tenth": 6.3e+18, "half": 1.1e+20}, "with_1e20_defects_per_cm3": {"fall_at_300_K_percent": 48, "added_thermal_resistivity_at_300_K_m_K_per_kW": 2.0, "conductivity_at_300_K_with_part_of_the_scattering_W_per_m_K": {"the change of mass alone": 330, "the change of the bonds alone": 299}, "other_conductivities_W_per_m_K": {"at 200 K": {"pure": 892, "with_defects": 376}, "at 400 K": {"pure": 306, "with_defects": 182}, "at 600 K": {"pure": 182, "with_defects": 125}, "with boundaries that limit free paths to 20 nm, at 300 K": {"pure": 37.5, "with_defects": 30.7}, "with boundaries that limit free paths to 100 nm, at 300 K": {"pure": 113, "with_defects": 70.1}, "with boundaries that limit free paths to 1000 nm, at 300 K": {"pure": 279, "with_defects": 131}}, "below_which_half_of_the_heat_is_carried_by_relaxation_times_at_300_K": {"frequency_THz": {"pure": 5.5}, "free_path_nm": {"pure": 510}}, "mean_scattering_rates_of_phonons_at_300_K_per_ns": {"2 THz": {"by_the_defects": 0.21, "by_their_mass_alone": 0.04, "by_their_bonds_alone": 0.16, "in_the_pure_crystal": 2.6}, "3 THz": {"by_the_defects": 1.2, "by_their_mass_alone": 0.24, "by_their_bonds_alone": 0.82, "in_the_pure_crystal": 8.7}, "4 THz": {"by_the_defects": 5.3, "by_their_mass_alone": 0.97, "by_their_bonds_alone": 2.8, "in_the_pure_crystal": 7.2}, "6 THz": {"by_the_defects": 120, "by_their_mass_alone": 11, "by_their_bonds_alone": 21, "in_the_pure_crystal": 25}, "8 THz": {"by_the_defects": 120, "by_their_mass_alone": 53, "by_their_bonds_alone": 78, "in_the_pure_crystal": 32}, "12 THz": {"by_the_defects": 51, "by_their_mass_alone": 28, "by_their_bonds_alone": 26, "in_the_pure_crystal": 100}}}, "lowest_resonance": "none up to 13 THz, below which over 90% of the pure crystal's heat is carried", "the_guest's_neighbours": [{"to": "4 C", "distance_Å": 1.99, "stretching_constant_eV_per_Å2": 12.0}], "Si's_neighbours_in_the_pure_crystal": [{"to": "4 C", "distance_Å": 1.89, "stretching_constant_eV_per_Å2": 10.1}], "principal_stiffnesses_against_moving_that_atom_alone_eV_per_Å2": {"Ti": [23.7, 23.7, 23.7], "Si in the pure crystal": [25.2, 25.2, 25.2]}}}, "agreement": "At 300 K, 1e20 of these defects per cm³ lower the mean conductivity by 46% in r²SCAN, 48% in HSE06 and 48% in PBEsol. So the methods agree closely on the added resistivity, whose largest value is 1.11 times the smallest. Beside that of the Si that it replaces, the guest's mean stiffness is 6% lower in r²SCAN, 6% lower in HSE06 and 6% lower in PBEsol. In every method the changes of mass and of the bonds scatter about equally. None of them has a resonance in the range that was searched.", "structure": {"host": {"cell_in_Å": {"r²SCAN": {"a": 4.354}, "HSE06": {"a": 4.344}, "PBEsol": {"a": 4.358}}, "sites_in_r²SCAN": [["Si", "4a", 0.0, 0.0, 0.0], ["C", "4c", 0.25, 0.25, 0.25]], "starting_structure": "a measured one from the Crystallography Open Database"}, "the_guest's_place_in_r²SCAN_as_fractions_of_the_cell": [0.001, 0.001, 0.999], "nearby_atoms_in_r²SCAN_in_Å_from_the_guest_with_x_along_a_and_y_in_the_plane_of_a_and_b": [["Ti", 0.0, 0.0, 0.0], ["C", 1.15, 1.15, 1.16], ["C", -1.16, -1.16, 1.16], ["C", -1.16, 1.15, -1.15], ["C", 1.15, -1.16, -1.15], ["Si", 2.19, 2.19, 0.0], ["Si", -2.19, -2.19, 0.0], ["Si", -2.2, 0.0, -2.19], ["Si", 0.0, 2.19, -2.19], ["Si", 2.19, 0.0, 2.2], ["Si", 0.0, -2.19, 2.19], ["Si", 2.19, -2.2, 0.0], ["Si", 0.0, -2.2, -2.19], ["Si", 2.19, 0.0, -2.19], ["Si", -2.2, 2.19, 0.0], ["Si", -2.19, 0.0, 2.19], ["Si", 0.0, 2.19, 2.2]]}, "notes": {"on all the methods": ["These values are for this defect alone, spread at random, with no clusters or precipitates. The higher concentrations may be far more than the crystal can dissolve.", "Spin–orbit coupling is left out.", "In r²SCAN, the added resistivity at 1e20 per cm³ changes by 4.2% without the finest mesh of wavevectors, by relaxation times, and by 3.3% if the second neighbours' own force constants come from the strain alone.", "In the small supercell, one k-point leaves a force of up to 0.17 eV/Å in r²SCAN on the structure that was relaxed with several. So the defect feels its periodic images strongly there, and the other methods' differences from r²SCAN are less sure.", "The pure crystal's own force constants and scattering rates were calculated once beforehand, in 93 core-hours, which the runs below leave out."]}, "run_times": ["r²SCAN relaxation in VASP, 2 runs (64 to 216 atoms): 174 to 639 s each on 32 vCPUs (AMD EPYC, Intel Xeon).", "r²SCAN relaxation in VASP (64 atoms): 48 s on 16 vCPUs (AMD EPYC).", "r²SCAN force constants in VASP (64 atoms): 488 s on 16 vCPUs (Intel Xeon).", "the change in the force constants, and the supercell's stability, 4 runs: 2 to 3 s each on 4 vCPUs (AMD EPYC).", "r²SCAN force constants in VASP, 2 runs (216 atoms): 878 to 1,008 s each on 32 vCPUs (AMD EPYC, Intel Xeon).", "the T-matrix, and the Boltzmann equation in phono3py, 3 runs: 281 to 433 s each on 16 vCPUs (AMD EPYC, Intel Xeon).", "the scattering's phase shifts, for any resonances, 3 runs: 61 to 76 s each on 16 vCPUs (AMD EPYC, Intel Xeon).", "HSE06 relaxation in VASP (64 atoms): 212 s on 16 vCPUs (AMD EPYC).", "HSE06 force constants in VASP (64 atoms): 573 s on 16 vCPUs (AMD EPYC).", "PBEsol relaxation in VASP (64 atoms): 67 s on 16 vCPUs (AMD EPYC).", "PBEsol force constants in VASP (64 atoms): 118 s on 16 vCPUs (Intel Xeon)."]}